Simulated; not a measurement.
{"formula": "Nb2SeS3", "space_group": "P3m1", "property": "orbital make-up of the electronic states", "method": {"name": "r²SCAN+rVV10, with Löwdin's projections of the states", "program": "our DFT code", "known_error": "In our tests on 61 crystals, our DFT code and VASP agreed within 0.05 eV on a centre and 1 point on a share nine times in ten, but another choice of orbitals often changes a share by 10 to 60% of itself, and typically moves a centre by 0.1 eV, or by 0.3 for an early metal's d and 0.7 for a metal's p."}, "notes": ["Our DFT code projects the states on free atoms' orbitals, made orthogonal by Löwdin's method, and our own script averages over energy, so counts and shares are approximate.", "A shell's centre is the mean energy of the middle 80% of its filled states, over all its element's atoms, and its marks are the means around their 10% and 90% points. Its count includes its share of the bonds, so a formally empty shell has one too.", "Energies are from the Fermi level, and states are counted down to −17 eV. A shell may have gaps between its marks, so its centre is a mean and needn't be a level. Weight in a distant band can pull a mark far out, and the centre too.", "Densities of states are of both spins, and are converged to about 5%, except beside narrow peaks and in dips. Those at the Fermi level are averaged over about 0.1 eV, so beside a steep edge they take in its tail.", "The rest of the states lies in shells that aren't named, such as most elements' outer s, or in no orbital, as between the atoms. Most metals' empty p shells aren't projected on, so their neighbours' counts and shares take in part of that weight.", "These states are calculated without spin–orbit coupling, which would split Se 4p.", "The remaining notes are on the crystal's structure and ground state.", "r²SCAN+rVV10 can give a metal moments that are too large, or that the real one lacks, and can choose the wrong order."], "caution": "The crystal's structure or ground state is in some doubt; see the notes after the results.", "structure": {"cell": {"a": 3.377, "c": 12.295}, "sites": [["Nb", "1a", 0, 0, 0], ["Nb", "1a", 0, 0, 0.4853], ["Se", "1b", "1/3", "2/3", 0.6258], ["S", "1b", "1/3", "2/3", 0.3621], ["S", "1c", "2/3", "1/3", 0.1257], ["S", "1c", "2/3", "1/3", 0.8741]], "relaxed_in": "r²SCAN+rVV10", "starting_structure": "a calculated one from the Open Quantum Materials Database"}, "values": {"filled_shells": {"Nb 4d": {"electrons_per_atom": 4.0, "centre_eV": null, "lower_mark_eV": null, "upper_mark_eV": -0.6}, "Se 4p": {"electrons_per_atom": 4.3, "centre_eV": -2.88, "lower_mark_eV": -5.1, "upper_mark_eV": -1.2}, "S 3p": {"electrons_per_atom": 4.4, "centre_eV": -3.28, "lower_mark_eV": -5.2, "upper_mark_eV": -1.4}}, "states_at_the_fermi_level_per_eV_per_atom": 0.44, "mean_states_per_eV_per_atom_in_ranges_from_the_fermi_level": {"−1.5 to 0 eV": 0.48, "−0.3 to 0 eV": 0.24, "0 to 0.3 eV": 0.6, "0 to 1.5 eV": 0.22}, "shares_at_the_fermi_level_percent": {"Nb 4d": 75, "S 3p": 17, "Se 4p": 2, "the rest": 5}, "states_at_the_fermi_level_per_eV_per_atom_of_its_element": {"Nb 4d": 0.99, "Se 4p": 0.065, "S 3p": 0.15}}, "ground_state": {"method": "r²SCAN+rVV10", "program": "our DFT code", "energy_above_hull_meV_per_atom": 11, "magnetic_order": "ferromagnetic", "kind_of_order_is_decided_in_this_method": false}, "notes_on_the_results": {"notes": ["Part of Nb 4d lies far down, among the s bands, which pull its lower mark down to −9.0 eV, and can pull its centre too, which comes out at −3.20 eV, so neither is given as a value.", "Within 1.5 eV of the Fermi level the density of states, per eV and atom and averaged over about 0.1 eV, is highest (0.89) at −1.45 eV. Within 1.5 eV of the Fermi level it is lowest (0.023) at +1.35 eV.", "The remaining notes are on the crystal's structure and ground state.", "The magnetic order is undecided, since the lowest states are too close to rank with confidence."]}, "run_times": {"this_property": ["Our DFT code, r²SCAN+rVV10 single point with density of states (6 atoms, 432 k-points, 2,904-point k-mesh for the density of states, spin-polarised): 41 s on 16 vCPUs (AMD EPYC)."]}}